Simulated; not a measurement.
{"formula": "Sc6Sb3As2Se", "space_group": "C2/m", "property": "Bader charges", "method": {"name": "r²SCAN, with Bader's analysis of the density", "program": "our DFT code", "known_error": "In our tests on over 100 crystals, our DFT code's and VASP's mean charges of an element differed by 0.01 e in the median, and by about 0.3 e at most, in perchlorates, where our DFT code's match a calculation with all the electrons."}, "notes": ["A Bader charge is not an oxidation state: in a salt it's usually smaller, and in an alloy it also counts how the atoms share the space.", "Our own script averages the atoms' charges, and gives any maximum of the density on a bond between two like atoms of a non-metal or metalloid to those atoms.", "Electrons between the atoms, as in an electride, count as an atom's unless the density has a maximum there.", "The values leave out spin–orbit coupling."], "structure": {"cell": {"a": 17.549, "b": 3.997, "c": 8.059, "beta": 103.87}, "sites": [["Sc", "4i", 0.1659, 0, 0.5971], ["Sc", "4i", 0.1718, 0, 0.0719], ["Sc", "4i", 0.4941, 0, 0.253], ["Sb", "2a", 0, 0, 0], ["Sb", "4i", 0.3353, 0, 0.6668], ["As", "4i", 0.3334, 0, 0.1676], ["Se", "2c", 0, 0, 0.5]], "relaxed_in": "r²SCAN", "starting_structure": "a calculated one from the Alexandria database"}, "values": {"mean_charges_e": {"Sc": 1.62, "Sb": -1.57, "As": -1.78, "Se": -1.45}, "mean_basin_volumes_Å3": {"Sc": 11.7, "Sb": 36.6, "As": 31.7, "Se": 30.8}}, "ground_state": {"method": "r²SCAN", "program": "our DFT code", "energy_above_hull_meV_per_atom": 27, "magnetic_order": "none"}, "run_times": {"this_property": ["Our DFT code, r²SCAN single point with Bader charges (12 atoms, 405 k-points): 19 s on 16 vCPUs (AMD EPYC)."]}}